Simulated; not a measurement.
{"formula": "Zr4GeN2", "space_group": "Cmcm", "property": "orbital make-up of the electronic states", "method": {"name": "r²SCAN, with Löwdin's projections of the states", "program": "our DFT code", "known_error": "In our tests on 61 crystals, our DFT code and VASP agreed within 0.05 eV on a centre and 1 point on a share nine times in ten, but another choice of orbitals often changes a share by 10 to 60% of itself, and typically moves a centre by 0.1 eV, or by 0.3 for an early metal's d and 0.7 for a metal's p."}, "notes": ["Our DFT code projects the states on free atoms' orbitals, made orthogonal by Löwdin's method, and our own script averages over energy, so counts and shares are approximate.", "A shell's centre is the mean energy of the middle 80% of its filled states, over all its element's atoms, and its marks are the means around their 10% and 90% points. Its count includes its share of the bonds, so a formally empty shell has one too.", "What a shell has below the lowest energy that is counted, as in the 2s bands of N, O and F, is left out, so its count can be short.", "Energies are from the Fermi level, and states are counted down to −12 eV, or −17 for Ge 4s. A shell may have gaps between its marks, so its centre is a mean and needn't be a level. Weight in a distant band can pull a mark far out, and the centre too.", "Densities of states are of both spins, and are converged to about 5%, except beside narrow peaks and in dips. Those at the Fermi level are averaged over about 0.1 eV, so beside a steep edge they take in its tail.", "The rest of the states lies in shells that aren't named, such as most elements' outer s, or in no orbital, as between the atoms. Most metals' empty p shells aren't projected on, so their neighbours' counts and shares take in part of that weight."], "values": {"filled_shells": {"Zr 4d": {"electrons_per_atom": 2.8, "centre_eV": -2.84, "lower_mark_eV": -6.0, "upper_mark_eV": -0.6}, "Ge 4s": {"electrons_per_atom": 1.3, "centre_eV": -9.44, "lower_mark_eV": -10.0, "upper_mark_eV": -7.3}, "Ge 4p": {"electrons_per_atom": 3.1, "centre_eV": -3.19, "lower_mark_eV": -4.9, "upper_mark_eV": -1.7}, "N 2p": {"electrons_per_atom": 4.1, "centre_eV": -5.03, "lower_mark_eV": -6.1, "upper_mark_eV": -3.7}}, "states_at_the_fermi_level_per_eV_per_atom": 0.4, "mean_states_per_eV_per_atom_in_ranges_from_the_fermi_level": {"−1.5 to 0 eV": 0.44, "−0.3 to 0 eV": 0.3, "0 to 0.3 eV": 0.51, "0 to 1.5 eV": 0.49}, "shares_at_the_fermi_level_percent": {"Zr 4d": 85, "N 2p": 6, "Ge 4p": 3, "the rest": 6}, "states_at_the_fermi_level_per_eV_per_atom_of_its_element": {"Zr 4d": 0.6, "Ge 4s": 0.009, "Ge 4p": 0.091, "N 2p": 0.08}}, "structure": {"cell": {"a": 3.462, "b": 10.982, "c": 11.467}, "sites": [["Zr", "4a", 0, 0, 0], ["Zr", "4c", 0, 0.4246, 0.25], ["Zr", "8f", 0, 0.2638, 0.606], ["Ge", "4c", 0, 0.1101, 0.25], ["N", "8f", 0, 0.3671, 0.0628]], "relaxed_in": "r²SCAN", "starting_structure": "a calculated one from the Alexandria database"}, "ground_state": {"method": "r²SCAN", "program": "our DFT code", "energy_above_hull_meV_per_atom": 71, "magnetic_order": "none"}, "notes_on_the_results": {"notes": ["Within 1.5 eV of the Fermi level the density of states, per eV and atom and averaged over about 0.1 eV, is highest (0.73) at −1.10 eV. It stays above half of that from −1.83 to −0.63 eV, which reaches beyond those 1.5 eV. Within 1.5 eV of the Fermi level it is lowest (0.21) at −0.30 eV."]}, "run_times": {"this_property": ["Our DFT code, r²SCAN single point with density of states (14 atoms, 363 k-points, 2,400-point k-mesh for the density of states): 52 s on 16 vCPUs (AMD EPYC)."]}}